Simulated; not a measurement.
{"formula": "ZrCrFe", "space_group": "Amm2", "property": "orbital make-up of the electronic states", "method": {"name": "r²SCAN, with Löwdin's projections of the states", "program": "our DFT code", "known_error": "In our tests on 61 crystals, our DFT code and VASP agreed within 0.05 eV on a centre and 1 point on a share nine times in ten, but another choice of orbitals often changes a share by 10 to 60% of itself, and typically moves a centre by 0.1 eV, or by 0.3 for an early metal's d and 0.7 for a metal's p."}, "notes": ["Our DFT code projects the states on free atoms' orbitals, made orthogonal by Löwdin's method, and our own script averages over energy, so counts and shares are approximate.", "A shell's centre is the mean energy of the middle 80% of its filled states, over all its element's atoms, and its marks are the means around their 10% and 90% points. Its count includes its share of the bonds, so a formally empty shell has one too.", "Energies are from the Fermi level, and states are counted down to −12 eV, or −17 for Zr 4d and Cr 3d. A shell may have gaps between its marks, so its centre is a mean and needn't be a level. Weight in a distant band can pull a mark far out, and the centre too.", "Densities of states are of both spins, and are converged to about 5%, except beside narrow peaks and in dips. Those at the Fermi level are averaged over about 0.1 eV, so beside a steep edge they take in its tail.", "The rest of the states lies in shells that aren't named, such as most elements' outer s, or in no orbital, as between the atoms. Most metals' empty p shells aren't projected on, so their neighbours' counts and shares take in part of that weight.", "The remaining notes are on the crystal's structure and ground state.", "r²SCAN puts the magnetic metals Cr, Fe and Co too low in energy beside many of their compounds, so one that has been made can seem unstable, most of all where that element is among its competing phases.", "r²SCAN can give a metal moments that are too large, or that the real one lacks, and can choose the wrong order."], "structure": {"cell": {"a": 8.274, "b": 5.215, "c": 8.739}, "sites": [["Zr", "4c", 0.1904, 0, 0], ["Zr", "4c", 0.3159, 0, 0.3351], ["Cr", "2a", 0, 0, 0.4776], ["Cr", "2b", 0.5, 0, 0.8294], ["Cr", "4d", 0, 0.2535, 0.2384], ["Fe", "4c", 0.253, 0, 0.6644], ["Fe", "4e", 0.5, 0.2466, 0.0791]], "relaxed_in": "r²SCAN", "starting_structure": "a calculated one from the Materials Project"}, "values": {"filled_shells": {"Zr 4d": {"electrons_per_atom": 3.2, "centre_eV": -1.86, "lower_mark_eV": -4.0, "upper_mark_eV": -0.4}, "Cr 3d": {"electrons_per_atom": 5.1, "centre_eV": -2.04, "lower_mark_eV": -3.5, "upper_mark_eV": -0.6}, "Fe 3d": {"electrons_per_atom": 6.7, "centre_eV": -2.74, "lower_mark_eV": -4.1, "upper_mark_eV": -0.9}}, "states_at_the_fermi_level_per_eV_per_atom": 0.85, "mean_states_per_eV_per_atom_in_ranges_from_the_fermi_level": {"−1.5 to 0 eV": 1.15, "−0.3 to 0 eV": 0.87, "0 to 0.3 eV": 0.87, "0 to 1.5 eV": 1.1}, "shares_at_the_fermi_level_percent": {"Zr 4d": 35, "Cr 3d": 30, "Fe 3d": 20, "the rest": 15}, "states_at_the_fermi_level_per_eV_per_atom_of_its_element": {"Zr 4d": 0.89, "Cr 3d": 0.77, "Fe 3d": 0.5}}, "ground_state": {"method": "r²SCAN", "program": "our DFT code", "energy_above_hull_meV_per_atom": 122, "magnetic_order": "ferrimagnetic"}, "notes_on_the_results": {"notes": ["Within 1.5 eV of the Fermi level the density of states, per eV and atom and averaged over about 0.1 eV, is highest (1.39) at −1.35 eV. Within 1.5 eV of the Fermi level it is lowest (0.83) at −0.10 eV."]}, "run_times": {"this_property": ["Our DFT code, r²SCAN single point with density of states (12 atoms, 320 k-points, 1,800-point k-mesh for the density of states, spin-polarised): 2.8 min on 16 vCPUs (AMD EPYC)."]}}